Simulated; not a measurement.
{"material": "amorphous Si₆₇H₃₃ at 2.074 g/cm³", "nominal_atomic_percent": {"H": 33.0, "Si": 67.0}, "how_its_cells_were_made": "Learned potentials (NEPs) cooled 6 melts of about 129 atoms (starting temperature 1900 to 2200 K) at 4.5 to 290 K/ps, at the stated density. Of several coolings of each, the amorphous one of lowest energy was annealed by the learned potential PET-MAD. The amorphous ones were 6 from NEP89. VASP, in r²SCAN+rVV10 without spin, then relaxed each glass's atoms at 0 K. Springs hindered gas molecules from forming while it was hot. The density is an input. So fast a quench leaves far more dangling bonds than a real film has, and the composition may really crystallise or unmix.", "cell": "Number 2 of 6. One cell's values scatter about the glass's.", "atoms_in_the_cell": {"H": 44, "Si": 88}, "structure": {"method": "A learned potential's quench, last relaxed in r²SCAN+rVV10 by our DFT code.", "cubic_cell_side_angstrom": 12.629, "positions_angstrom": {"H": [[1.17, 11.98, 5.93], [10.7, 9.88, 4.07], [8.56, 10.99, 6.53], [8.0, 9.26, 3.49], [5.68, 1.43, 4.81], [0.21, 2.93, 5.54], [4.97, 9.69, 10.1], [6.89, 3.7, 12.13], [9.21, 9.94, 8.5], [2.29, 7.28, 1.93], [2.51, 8.59, 5.89], [0.03, 2.61, 2.8], [11.13, 12.62, 3.04], [6.44, 7.87, 4.92], [3.13, 12.25, 2.51], [1.96, 4.16, 2.45], [5.59, 0.86, 2.09], [5.95, 9.54, 7.91], [7.18, 5.66, 5.33], [2.06, 2.66, 4.12], [10.45, 2.2, 11.91], [3.32, 0.31, 5.72], [8.12, 0.28, 3.15], [11.21, 1.34, 5.31], [3.31, 10.65, 6.53], [10.24, 11.9, 5.05], [3.81, 3.05, 3.32], [8.84, 4.51, 4.14], [6.36, 11.8, 0.25], [9.08, 8.08, 4.8], [3.43, 3.42, 5.14], [6.71, 12.59, 5.88], [2.78, 9.04, 7.78], [0.94, 4.44, 4.24], [11.17, 4.42, 4.6], [5.87, 11.43, 1.96], [5.76, 9.91, 5.27], [4.34, 11.66, 4.41], [1.08, 7.81, 6.83], [1.13, 11.44, 3.74], [7.95, 6.35, 3.55], [12.59, 9.72, 5.75], [0.61, 0.75, 4.15], [8.17, 0.1, 0.77]], "Si": [[9.28, 11.77, 0.55], [9.81, 1.83, 5.43], [2.38, 7.26, 10.44], [5.07, 2.25, 7.55], [1.92, 4.54, 1.02], [6.54, 2.63, 4.6], [4.9, 2.43, 9.83], [6.66, 5.34, 10.4], [8.2, 6.9, 8.12], [11.22, 12.58, 1.55], [2.27, 10.94, 10.1], [11.47, 11.82, 8.01], [5.89, 0.06, 7.11], [12.2, 9.35, 8.66], [1.16, 10.02, 3.32], [11.33, 9.28, 6.43], [5.39, 10.03, 2.13], [7.18, 6.5, 2.28], [12.4, 3.5, 8.53], [6.72, 5.11, 8.1], [9.03, 2.89, 1.61], [0.32, 6.95, 11.37], [11.66, 9.16, 3.17], [2.35, 0.6, 1.7], [3.76, 12.04, 6.83], [8.76, 1.65, 7.54], [4.26, 10.54, 11.11], [9.81, 5.82, 6.82], [2.9, 6.89, 3.25], [2.81, 5.09, 9.81], [3.84, 9.43, 0.47], [8.71, 9.54, 0.55], [1.26, 3.37, 10.32], [5.56, 2.08, 1.2], [0.37, 3.24, 12.47], [9.82, 4.16, 5.21], [11.85, 5.67, 7.92], [10.7, 8.55, 1.15], [0.9, 2.45, 6.76], [8.74, 5.2, 1.11], [7.07, 3.2, 6.87], [11.72, 6.87, 3.64], [1.87, 8.99, 8.95], [4.68, 10.21, 4.29], [6.02, 7.6, 10.6], [10.01, 11.18, 6.33], [7.92, 8.89, 11.07], [5.01, 5.83, 2.9], [4.99, 6.39, 7.17], [0.74, 0.14, 7.11], [5.17, 3.57, 2.98], [9.88, 11.64, 10.96], [8.81, 5.29, 11.39], [8.42, 1.68, 3.57], [2.83, 8.87, 4.48], [4.08, 5.26, 0.45], [7.48, 2.36, 12.44], [4.08, 7.39, 12.01], [8.39, 10.62, 9.55], [6.12, 8.09, 8.27], [2.97, 5.33, 7.53], [11.77, 10.31, 10.85], [10.32, 7.47, 5.35], [3.16, 3.22, 6.58], [10.74, 6.26, 1.62], [4.69, 4.39, 11.01], [9.29, 7.21, 10.18], [9.38, 3.09, 10.97], [0.55, 12.16, 11.05], [5.39, 12.31, 11.87], [2.51, 0.03, 8.65], [0.68, 11.99, 0.7], [11.52, 7.26, 9.6], [3.74, 1.2, 12.58], [11.12, 2.19, 0.8], [11.31, 0.46, 9.92], [10.42, 2.43, 9.02], [5.95, 6.46, 5.06], [7.34, 8.82, 2.22], [6.63, 1.1, 10.6], [1.07, 5.91, 4.38], [1.62, 9.88, 1.05], [12.5, 5.44, 0.36], [1.06, 6.34, 6.65], [1.19, 1.81, 3.3], [12.55, 8.87, 12.47], [7.49, 12.61, 8.76], [2.81, 1.61, 10.37]]}}, "density": {"method": "It's an input.", "g_per_cm3": 2.07}, "pressure": {"method": "The static pressure at that density, in r²SCAN+rVV10 by our DFT code.", "known_error": "It was within 1.5 GPa of VASP's in 19 films. It depends on the quench, and isn't a prediction of a deposited film's stress.", "gpa": 4.0}, "thermal_conductivity": {"method": "Calculated by the harmonic theory of Allen and Feldman, in r²SCAN+rVV10 without spin, by our plane-wave PAW DFT code. That relaxed the cell's atoms again at its volume, to 0.003 eV/Å, and found its force constants by perturbation theory, at 500 eV and the k-point (¼, ¼, ¼). They were interpolated to 4×4×4 wavevectors. The long-ranged forces of the Born charges are left out in this cell, where the filled and empty levels at that k-point, which may be a defect's, lie within 0.5 eV, and the levels there are smeared by 0.05 eV. A mode's diffusivity sums its couplings to the others by the heat flux, and we gave that sum's delta function a Gaussian's standard deviation of 1.1 meV, which is four spacings of the lower half of the modes. The modes have Bose–Einstein statistics, and the structure is frozen at every temperature. Anharmonicity, the long free paths of sound waves, any electrons' heat and a film's interfaces are left out.", "known_error": "It failed its check, and can read far too low. For 17 films of silicon nitride, silicon and carbon at room temperature, it gave a median 0.7 of the measured value, and 0.4 to 1.0 for eight in ten. It told them apart no better than one constant does. Hydrogenated silicon came out at a third of the measured value, and a bulk diamond-like carbon at under a tenth. Three carbon films read 0.8 to 1.5 at room temperature, and 0.4 to 0.9 at 100 K.", "at_300_k_w_per_m_k": 0.521, "along_x_y_and_z_at_300_k_w_per_m_k": [0.596, 0.466, 0.501], "by_temperature_w_per_m_k": {"100 K": 0.325, "150 K": 0.411, "200 K": 0.464, "250 K": 0.498, "300 K": 0.521, "400 K": 0.548, "500 K": 0.562, "600 K": 0.57}}, "run_times": ["r²SCAN+rVV10 relaxation, perturbation theory and Allen–Feldman sums in our DFT code (132 atoms): 1,889 s on 16 vCPUs (AMD EPYC)."]}